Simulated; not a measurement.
{"formula": "C18H13BrN2O2", "space_group": "Pc", "property": "refractive index and optical absorption", "method": {"name": "r²SCAN+rVV10 by independent particles, moved to HSE06's gap, without excitons, local fields, phonons or spin–orbit coupling", "program": "dft", "known_error": "In our tests on three crystals of molecules or rare-gas atoms the refractive index was 6 to 9% too high, partly because their relaxed cells are denser than the measured ones."}, "notes": ["Local fields, which are strong in a molecule or a molecular ion, would lower the index most along its bonds, and can halve the birefringence, though they hardly changed a carbonate's.", "The onsets rest on HSE06's gap, which is too narrow in such crystals, and leave out excitons, which lower a real edge and so take back much of that error, or reverse it. In our two tests, that gap lay 0.3 and 0.4 eV above the measured edge of absorption.", "Coordinates of k are in the reciprocal axes of the conventional cell.", "The remaining notes are on the crystal's structure and ground state.", "In a crystal of molecules, the gap in r²SCAN+rVV10 was typically 35 to 45% narrower than by G₀W₀ in our tests."], "structure": {"cell": {"a": 6.189, "b": 4.734, "c": 24.475, "beta": 93.89}, "sites": [["C", "2a", 0, 0.0013, 0], ["C", "2a", 0.0538, 0.1489, 0.8066], ["C", "2a", 0.4001, 0.1516, 0.4095], ["C", "2a", 0.487, 0.1013, 0.2122], ["C", "2a", 0.5184, 0.4616, 0.5118], ["C", "2a", 0.5406, 0.2446, 0.2607], ["C", "2a", 0.5799, 0.3904, 0.0586], ["C", "2a", 0.5965, 0.0945, 0.4423], ["C", "2a", 0.6137, 0.1156, 0.6935], ["C", "2a", 0.6558, 0.2566, 0.4905], ["C", "2a", 0.7283, 0.1674, 0.2913], ["C", "2a", 0.7357, 0.1213, 0.9269], ["C", "2a", 0.7803, 0.442, 0.0873], ["C", "2a", 0.7992, 0.1927, 0.7249], ["C", "2a", 0.8598, 0.2061, 0.5197], ["C", "2a", 0.8582, 0.0515, 0.7737], ["C", "2a", 0.9177, 0.3589, 0.5681], ["C", "2a", 0.9396, 0.1609, 0.9551], ["H", "2a", 0.0433, 0.324, 0.9401], ["H", "2a", 0.0729, 0.3147, 0.5897], ["H", "2a", 0.1147, 0.2584, 0.335], ["H", "2a", 0.1559, 0.0354, 0.0221], ["H", "2a", 0.3137, 0.3493, 0.4151], ["H", "2a", 0.3605, 0.5035, 0.4915], ["H", "2a", 0.437, 0.4111, 0.2744], ["H", "2a", 0.4721, 0.2331, 0.074], ["H", "2a", 0.5362, 0.2403, 0.8694], ["H", "2a", 0.5678, 0.2239, 0.6555], ["H", "2a", 0.7686, 0.2768, 0.3295], ["H", "2a", 0.8231, 0.3239, 0.1244], ["H", "2a", 0.9007, 0.3633, 0.712], ["O", "2a", 0.1239, 0.3923, 0.8041], ["O", "2a", 0.6849, 0.2948, 0.8849], ["N", "2a", 0.1501, 0.0481, 0.3405], ["N", "2a", 0.3291, 0.0263, 0.8724], ["Br", "2a", 0.2297, 0.204, 0.1702]], "relaxed_in": "r²SCAN+rVV10", "starting_structure": "a measured one from the Crystallography Open Database"}, "values": {"refractive_index_at_long_wavelengths": 1.96, "electronic_permittivity": 3.85, "refractive_index_at_589_nm": 2.11, "refractive_index_at_589_nm_by_polarisation": {"at 40° from c": 1.81, "along b": 1.96, "at 44° from a": 2.49}, "birefringence_at_long_wavelengths": 0.482, "birefringence_at_589_nm": 0.681, "abbe_number": 5.6, "onset_of_direct_absorption_at_1_per_μm_eV": 2.76, "onset_above_band_gap_eV": 0.1, "onset_of_direct_absorption_at_10_per_μm_eV": 2.85, "direct_absorption_at_589_nm_per_μm": 0, "efficiency_of_an_ideal_solar_cell_0.5_μm_thick_by_direct_absorption_percent": 7.3}, "ground_state": {"method": "r²SCAN+rVV10", "program": "dft", "energy_above_hull_meV_per_atom": 258, "magnetic_order": "none"}, "notes_on_the_results": {"notes": ["Every transition is moved up by 0.63 eV, which makes the least direct gap 2.76 eV, as in HSE06. The band gap in HSE06 is 2.66 eV, and without phonons nothing is absorbed between the two.", "The transition across r²SCAN+rVV10's least direct gap, at the zone-boundary point k = (0.5, 0.5, 0), is weak: its Kane energy 2|p|²/m is 0.40 eV, as a mean over polarisations. Several states lie at each end, and the Kane energy is summed over those at one end. The first transition at that point whose mean Kane energy is 1 eV or more lies 0.74 eV higher. But absorption is strong just above that gap, so the transition across the least direct gap doesn't describe the edge.", "Some polarisation reaches 1 per μm at 2.76 eV, and at 3.46 eV all of them do, a spread of 0.70 eV. The first polarisation lies at 38° from a and the last at 35° from c, 89° apart.", "Up to 10 eV, the mean ε₂, smoothed by 0.1 eV, has 5 peaks, of which the lowest in energy and the most prominent are 2.9 at 3.4 eV, 5.6 at 4.8 eV, 4.0 at 5.6 eV and 2.6 at 9.0 eV.", "Sunlight (AM1.5G) offers 4.4 mA/cm² above the band gap of 2.66 eV, of which a film 500 nm thick on a mirror, with no reflection at its front, absorbs 3.4 by direct transitions. With only the radiative loss of a perfect absorber with that gap, a film's efficiency would be 7.3%.", "The remaining notes are on the crystal's structure and ground state.", "Its volume ends 5% smaller than in the measured structure from which it began. The calculation leaves out thermal and zero-point expansion."]}, "run_times": {"this_property": ["HSE06 single point with band energies (72 atoms, 18 k-points, bands at 6 k-points): 52 s on 32 vCPUs (Intel Xeon).", "r²SCAN+rVV10 single point with independent-particle optics (72 atoms, 24 k-points, 12-point k-mesh for the optics, 287 bands, k·p interpolation between the k-points): 92 s on 16 vCPUs (Intel Xeon).", "r²SCAN+rVV10 single point with independent-particle optics (72 atoms, 24 k-points, 1 k-point for the optics, 93 empty bands): 52 s on 16 vCPUs (Intel Xeon).", "Together these used 66 vCPU-minutes."]}}